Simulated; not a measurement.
{"formula": "Pt2SnSi2", "space_group": "P6_3/mmc", "property": "phonon-limited electrical resistivity", "method": {"name": "Harmonic phonons and their coupling to the electrons by linear response in r²SCAN, without spin–orbit coupling, and then the Boltzmann equation, whose result our own script scales to the converged plasma energy", "program": "dft", "known_error": "In our tests it gave 0.35 to 1.6 times the measured resistivities of 37 compounds, and typically 0.85 times."}, "notes": ["The mesh of phonons stands for a supercell 12 Å wide. The electrons' smearing of 0.4 eV, with which the phonons were calculated, can hide a weak charge-density wave. For the sums over the Fermi surface, the phonons and their coupling were interpolated onto a much denser mesh.", "The resistivity that is given without an axis is the inverse of the conductivity's mean over directions, the mean free path is a mean too, and the plasma energy a root mean square.", "The wire is a square one along the best of three directions at right angles, whose walls scatter every electron diffusely. Wires in other directions may differ: in our two tests on cubic metals, they gave up to 7% more in NiAl, and about twice as much in ReO₃.", "Spin–orbit coupling is left out, which may matter with Pt.", "In our tests on 20 superconductors, λ in r²SCAN was typically 1.5 times the value inferred from experiment."], "caution": "Some of these results are doubtful; see the notes after them.", "structure": {"cell": {"a": 4.057, "c": 12.368}, "sites": [["Pt", "4f", "1/3", "2/3", 0.129], ["Sn", "2b", 0, 0, 0.25], ["Si", "4f", "1/3", "2/3", 0.5645]], "relaxed_in": "r²SCAN", "starting_structure": "a calculated one, made by putting other elements into a structure from the Materials Project or the Crystallography Open Database and relaxing it with the learned potential PET-OMat"}, "values": {"resistivity_300K_microohm_cm": 12, "resistivity_by_axis_300K_microohm_cm": {"a": 10, "c": 22}, "resistivity_rise_300K_percent_per_K": 0.36, "resistivity_77K_microohm_cm": 2.2, "resistivity_of_8nm_wire_along_best_of_three_axes_300K_microohm_cm": 23, "current_weighted_mean_free_path_300K_nm": 11, "drude_lifetime_300K_fs": 11, "electronic_thermal_conductivity_by_wiedemann_franz_300K_W_per_m_K": 59, "plasma_energy_eV": 6.1, "plasma_energy_by_axis_eV": {"a": 6.7, "c": 4.7}, "root_mean_square_fermi_speed_1e6_m_per_s": 0.98, "states_of_both_spins_at_fermi_level_per_eV_per_atom": 0.26, "electron_phonon_coupling_lambda": 0.41, "transport_electron_phonon_coupling": 0.41, "phonon_energy_below_which_half_of_the_transport_coupling_lies_meV": 10, "phonon_energy_below_which_half_of_the_resistivity_at_77K_lies_meV": 9.2}, "ground_state": {"method": "r²SCAN", "program": "dft", "energy_above_hull_meV_per_atom": 0, "magnetic_order": "none"}, "notes_on_the_results": {"notes": ["In μΩ cm, the resistivity is 1207 times the transport coupling, λ_tr, over the square of the plasma energy in eV, times 0.95 for how fully 300 K excites the phonons, and times 0.98 for the rest: the current favours the states that scatter least, and the bands change within kT of the Fermi level. The rise with temperature and the value at 77 K are by Ziman's formula, which at 77 K lay 10 to 80% above the full Boltzmann equation in our tests.", "The mean free path isn't scaled to the converged plasma energy, and its convergence with the mesh for the Fermi surface wasn't checked. With an eighth of the points on the mesh for the Fermi surface, the resistivity comes out within 1%, and the wire's differs by under 1%. The full mesh's density of states is within 3% of the converged one. The phonons' own mesh wasn't refined. The phonons were calculated directly at none of the wavevectors that would double the primitive cell, so an instability there could be missed."]}, "run_times": {"this_property": ["r²SCAN single point, 2 runs (10 atoms): 8 s (72 k-points) and 22 s (576 k-points) on 4 vCPUs (Intel Xeon).", "r²SCAN relaxation (10 atoms, 243 k-points, 3 steps): 11 s on 4 vCPUs (Intel Xeon).", "r²SCAN DFPT electron–phonon coupling with its ground state, Boltzmann resistivity and Eliashberg equations (10 atoms, 243 k-points, 9-point q-mesh, 4,608-point fine k- and q-mesh): 21 min on 60 vCPUs (Intel Xeon).", "Together these used 21 vCPU-hours."]}}